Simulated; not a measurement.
{"formula": "MgGaAlSe4", "space_group": "I-4", "property": "Pockels effect", "method": {"name": "r²SCAN perturbation theory for χ⁽²⁾, the Raman tensors and the Born charges, and r²SCAN+rVV10 finite displacements for the vibrations at Γ, in a clamped cell at 0 K and at low optical frequency", "program": "The DFT code, with our own scripts for combining those by Veithen, Gonze and Ghosez's formula", "known_error": "In our tests on ten bulk crystals with gaps over 1.5 eV in r²SCAN, a main entry was typically 16% from the measured one and 0.6 to 1.3 times it, but three or four times off against films of AlN and GaN, and other entries were rougher."}, "notes": ["r is in Voigt's notation, with x, y and z along a, b and c. Symmetry gives the entries that aren't listed, and all change sign in the inverted crystal.", "Each largest value is over all polarisations of the light and directions of the field. The field's sense, which isn't given, is the one that makes r positive, and its parts' signs follow that.", "A field E changes the refractive index n by −n³rE/2.", "The remaining notes are on the crystal's structure and ground state.", "The gap in r²SCAN+rVV10 is typically 20 to 30% too narrow, by our tests."], "values": {"largest_r_pm_per_V": 2.92, "largest_n3r_pm_per_V": 37.4, "largest_n3r_over_the_permittivity_along_the_field_pm_per_V": 4.64, "of_the_largest_r": {"light_polarised": "at θ = 51° from z and φ = −40° from x", "field": "at θ = 63° from z and φ = −46° from x", "electrons_part_pm_per_V": 2.65, "ions_part_pm_per_V": 0.26, "clamped_permittivity_along_the_field": 8.07, "vibrations_that_give_most": [{"frequency_cm-1": 83, "part_pm_per_V": 0.64, "kinetic_energy": "82% on Se"}, {"frequency_cm-1": 239, "part_pm_per_V": -0.29, "kinetic_energy": "53% on Ga and 46% on Se"}, {"frequency_cm-1": 276, "part_pm_per_V": -0.21, "kinetic_energy": "81% on Mg and 18% on Se"}]}, "r_pm_per_V": {"r41": -2.65, "r63": -2.16, "r13": 0.4, "r51": 0.18}, "electrons_parts_pm_per_V": {"r41": -2.28, "r63": -2.37, "r13": 0.26, "r51": 0.25}, "ions_parts_pm_per_V": {"r41": -0.37, "r63": 0.21, "r13": 0.14, "r51": -0.08}, "refractive_indices_for_light_polarised": {"across c": 2.322, "along c": 2.369}}, "structure": {"cell": {"a": 5.729, "c": 10.701}, "sites": [["Mg", "2a", 0, 0, 0], ["Ga", "2b", 0, 0, 0.5], ["Al", "2c", 0, 0.5, 0.25], ["Se", "8g", 0.2335, 0.2419, 0.636]], "relaxed_in": "r²SCAN+rVV10", "starting_structure": "a calculated one, made by putting other elements into a structure from the Materials Project or the Crystallography Open Database and relaxing it with the learned potential PET-OMat"}, "ground_state": {"method": "r²SCAN+rVV10", "program": "dft", "energy_above_hull_meV_per_atom": 1, "magnetic_order": "none"}, "notes_on_the_results": {"notes": ["The electrons' response keeps r²SCAN's own gap, which is about 2.9 eV on its k-mesh, though a mesh can miss the band edges. The cell is clamped, as above its acoustic resonances, so the part that a piezoelectric strain adds is left out.", "The product n³r is largest for about the same light and field as r.", "The ratio of n³r to the clamped permittivity along the field is largest for about the same light and field as r."]}, "run_times": {"this_property": ["r²SCAN DFPT Raman tensors and χ⁽²⁾ with their ground state (7 atoms, 4×4×4 k-mesh, 6×6×6 k-mesh for the density and further k-points of its own for the field's response): 90 s on 16 vCPUs (AMD EPYC).", "r²SCAN+rVV10 finite-difference Γ-point phonons with their ground state (7 atoms, 5×5×5 k-mesh): 41 s on 16 vCPUs (AMD EPYC).", "r²SCAN DFPT permittivity and Born charges with their ground state (7 atoms, 5×5×5 k-mesh, further k-points of its own for the field's response): 15 s on 16 vCPUs (AMD EPYC).", "Together these used 39 vCPU-minutes."]}}